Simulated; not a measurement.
{"formula": "Ba2In3Ge", "space_group": "Cm", "property": "relaxed structure and formation energy", "method": {"name": "r²SCAN", "program": "dft", "known_error": "On alloys and other crystals with few anions or none in our tests, it missed measured formation enthalpies by 0.05 eV per atom and volumes by 1.5% on average. Its competing phases and elements may have used any of our builds. Put on one zero, their energies agreed within 0.13 meV per atom in nine of ten, but about one magnetic run in fifty ended in another state."}, "notes": ["The hull is built from a list of measured and predicted phases of these elements, in the same method. Most of those were relaxed by a learned potential and then loosely by DFT, which in a few left the potential's cell as it was.", "The states at the Fermi level are averaged over about 0.1 eV.", "A label such as Ba1 counts that element's sites, in the structure's order.", "The formation energy is relative to bcc Ba, tetragonal In and diamond Ge.", "Our list of phases has no other structure of this formula, so none was compared."], "structure": {"cell": {"a": 12.062, "b": 4.792, "c": 8.189, "beta": 126.57}, "sites": [["Ba", "2a", 0, 0, 0], ["Ba", "2a", 0.1124, 0, 0.6491], ["In", "2a", 0.4011, 0, 0.2454], ["In", "2a", 0.3687, 0, 0.5768], ["In", "2a", 0.7053, 0, 0.3881], ["Ge", "2a", 0.7417, 0, 0.0696]], "relaxed_in": "r²SCAN", "before_relaxation": {"source": "a calculated one from the Alexandria database", "space_group": "Cm", "cell": {"a": 12.306, "b": 4.924, "c": 8.189, "beta": 129.04}, "sites": [["Ba", "2a", 0, 0, 0], ["Ba", "2a", 0.1251, 0, 0.6351], ["In", "2a", 0.3942, 0, 0.2274], ["In", "2a", 0.3985, 0, 0.6008], ["In", "2a", 0.7267, 0, 0.3888], ["Ge", "2a", 0.7241, 0, 0.0278]]}}, "values": {"formation_energy_eV_per_atom": -0.579, "energy_above_hull_meV_per_atom": 70, "cohesive_energy_eV_per_atom": 3.1, "band_gap_eV": 0.0, "states_at_fermi_level_per_eV_per_atom": 0.39, "unenhanced_sommerfeld_coefficient_mJ_per_K2_per_mol_of_atoms": 0.91, "density_g_per_cm3": 6.04, "volume_Å3_per_atom": 31.68, "magnetic_order": "none", "dimensions_of_bonding": 3, "is_polar": true, "nearest_neighbours_Å": {"In–Ge": 2.87, "In–In": 2.9, "Ba–In": 3.48, "Ba–Ge": 3.49}, "neighbours": {"Ba1": "3 Ge (1 at 3.49 and 2 at 3.55 Å), 9 In at 3.55 to 4.13 Å and 1 Ba at 3.84 Å", "Ba2": "9 In at 3.48 to 4.02 Å, 2 Ge at 3.69 Å and 1 Ba at 3.84 Å [1 more Ge at 4.15 Å]", "In1": "2 Ge at 2.87 Å, 2 In at 2.96 and 3.12 Å and 6 Ba at 3.62 to 3.98 Å", "In2": "3 In (2 at 2.90 and 1 at 2.96 Å) and 5 Ba (1 at 3.48, 2 at 3.56 and 2 at 3.70 Å)", "In3": "1 Ge at 2.89 Å, 3 In (2 at 2.90 and 1 at 3.12 Å) and 6 Ba at 3.55 to 4.06 Å [2 more In at 4.00 Å]", "Ge": "3 In (2 at 2.87 and 1 at 2.89 Å) and 5 Ba (1 at 3.49, 2 at 3.55 and 2 at 3.69 Å) [1 more Ba at 4.15 Å]"}, "lowest_mixture_of_other_formulas": [{"formula": "BaIn2", "space_group": "Imma", "share_of_atoms": 0.75, "formation_energy_eV_per_atom": -0.655, "structure_is_from": "the Materials Project"}, {"formula": "BaGe2", "space_group": "Pnma", "share_of_atoms": 0.25, "formation_energy_eV_per_atom": -0.631, "structure_is_from": "the Materials Project"}], "energy_above_that_mixture_meV_per_atom": 70}, "notes_on_the_results": {"notes": ["DFT reaches this structure both by itself and after a learned potential has taken the relaxation's first steps. No distortion of lower symmetry was looked for, except any that an order of spins or orbitals brings, so the crystal may be unstable against one.", "No moments survive from a start with parallel spins."]}, "run_times": {"relaxation_and_ground_state": ["The learned potential PET-MAD, first guess at the structure, which DFT may not use (6 atoms): 16 s on 4 vCPUs (AMD EPYC).", "r²SCAN single point, 5 runs (6 atoms): from 9 s (45 k-points, spin-polarised) to 32 s (450 k-points) on 4 vCPUs, summing to 76 s.", "r²SCAN relaxation, 2 runs (6 atoms, 240 k-points): 14 s (2 steps) and 16 s (10 steps) on 16 vCPUs.", "r²SCAN relaxation (6 atoms, 96 k-points, 6 steps): 19 s on 4 vCPUs (AMD EPYC).", "r²SCAN single point with band energies (6 atoms, 240 k-points, bands at 315 k-points): 20 s on 16 vCPUs (AMD EPYC).", "Together these used 21 vCPU-minutes."]}}